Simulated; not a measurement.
{"formula": "Y6RhZn", "space_group": "I4/mmm", "property": "orbital make-up of the electronic states", "method": {"name": "r²SCAN, with Löwdin's projections of the states", "program": "our DFT code", "known_error": "In our tests on 61 crystals, our DFT code and VASP agreed within 0.05 eV on a centre and 1 point on a share nine times in ten, but another choice of orbitals often changes a share by 10 to 60% of itself, and typically moves a centre by 0.1 eV, or by 0.3 for an early metal's d and 0.7 for a metal's p."}, "notes": ["Our DFT code projects the states on free atoms' orbitals, made orthogonal by Löwdin's method, and our own script averages over energy, so counts and shares are approximate.", "A shell's centre is the mean energy of the middle 80% of its filled states, over all its element's atoms, and its marks are the means around their 10% and 90% points. Its count includes its share of the bonds, so a formally empty shell has one too.", "In our tests against measurement (in arXiv:1505.05245 and arXiv:2007.11150), r²SCAN put the d states of Zn and Cd 1.6 to 3.2 eV too high.", "Energies are from the Fermi level, and states are counted down to −12 eV, or −17 for Y 4d and Zn 3d. A shell may have gaps between its marks, so its centre is a mean and needn't be a level. Weight in a distant band can pull a mark far out, and the centre too.", "Densities of states are of both spins, and are converged to about 5%, except beside narrow peaks and in dips. Those at the Fermi level are averaged over about 0.1 eV, so beside a steep edge they take in its tail.", "The rest of the states lies in shells that aren't named, such as most elements' outer s, or in no orbital, as between the atoms. Most metals' empty p shells aren't projected on, so their neighbours' counts and shares take in part of that weight.", "The d shell of Y is wide enough to take in part of the neighbours' states, so its weight in the filled states and at the Fermi level can be too high.", "The remaining notes are on the crystal's structure and ground state.", "r²SCAN can give a metal moments that are too large, or that the real one lacks, and can choose the wrong order."], "caution": "The crystal's structure or ground state is in some doubt; see the notes after the results.", "values": {"filled_shells": {"Y 4d": {"electrons_per_atom": 2.1, "centre_eV": -1.33, "lower_mark_eV": -3.1, "upper_mark_eV": -0.3}, "Rh 4d": {"electrons_per_atom": 8.4, "centre_eV": -2.47, "lower_mark_eV": -2.9, "upper_mark_eV": -1.5}, "Zn 3d": {"electrons_per_atom": 9.9, "centre_eV": -7.4, "lower_mark_eV": -7.5, "upper_mark_eV": -7.3}}, "states_at_the_fermi_level_per_eV_per_atom": 0.73, "mean_states_per_eV_per_atom_in_ranges_from_the_fermi_level": {"−1.5 to 0 eV": 0.89, "−0.3 to 0 eV": 0.81, "0 to 0.3 eV": 0.82, "0 to 1.5 eV": 1.18}, "shares_at_the_fermi_level_percent": {"Y 4d": 71, "Rh 4d": 6, "the rest": 23}, "states_at_the_fermi_level_per_eV_per_atom_of_its_element": {"Y 4d": 0.69, "Rh 4d": 0.32, "Zn 3d": 0.009}}, "structure": {"cell": {"a": 4.994, "c": 17.671}, "sites": [["Y", "4e", 0, 0, 0.2524], ["Y", "8g", 0, 0.5, 0.0951], ["Rh", "2a", 0, 0, 0], ["Zn", "2b", 0, 0, 0.5]], "relaxed_in": "r²SCAN", "starting_structure": "a calculated one from the Alexandria database"}, "ground_state": {"method": "r²SCAN", "program": "our DFT code", "energy_above_hull_meV_per_atom": 88, "magnetic_order": "antiferromagnetic"}, "notes_on_the_results": {"notes": ["Within 1.5 eV of the Fermi level the density of states, per eV and atom and averaged over about 0.1 eV, is highest (1.65) at +1.20 eV. Within 1.5 eV of the Fermi level it is lowest (0.65) at the lower end of that range.", "The remaining notes are on the crystal's structure and ground state.", "In its magnetic order, a distortion strains the crystal by up to 0.5% and shifts atoms by up to 0.04 Å, which is averaged out in the structure that is given."]}, "run_times": {"this_property": ["Our DFT code, r²SCAN single point with density of states (16 atoms, 256 k-points, 1,372-point k-mesh for the density of states, spin-polarised): 6.2 min on 16 vCPUs (AMD EPYC)."]}}